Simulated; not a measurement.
{"material": "amorphous SiO₂/largely crystalline HfO₂ with an oxide layer of 50% Ba and 50% Ta", "family": "dipole layers between amorphous silica and largely crystalline hafnia", "design": {"dopant": "Ta", "codopant": "Ba", "share": 50}, "added_cations_1e14_per_cm2": {"Ba": 3.63, "Ta": 3.63}, "method": "Learned potentials made this structure. NEP89 quenched the two films, and PET-MAD relaxed them, and then, with every mass set to 25 u, melted the middle of the stack at 5000 K, held it at 3200 K for 4.5 ps, cooled it to 1400 K in 9 ps and then to 100 K, and relaxed it. r²SCAN at 500 eV (PAW, Γ point, dipole correction) then relaxed it for up to 12 steps, towards 0.12 eV/Å. Atoms tagged 0 stayed where the potentials put them, and those tagged 2 moved as one body. The undoped stacks' and crystalline oxides' values were calculated beforehand in the DFT code, with the same PAW files. A threshold shift is the vacuum step of a blank, which is the same stack with a layer of HfO₂, less this stack's.", "check_against_measurements": "This method missed its check: for six elements, differences between mean shifts were 0.32 V off, where 0.25 was allowed and predicting no change gives 0.44. That supports a large change's direction, and not its size. The other quantities are unchecked. No measured shift was compared for Ba.", "limits": "There is no silicon channel, gate metal or fixed charge, and the layer was put at the interface by hand. The potentials have no explicit long-range electrostatics. PET-MAD's energies favour large dipoles more than r²SCAN's do, so it probably exaggerates differences between layers. The slab's free faces can set its gap. The melt's height is fixed by an assumed volume for each oxide, which the added thickness mostly repeats.", "note": "This is one small glass. Its step scatters from glass to glass by 0.6 to 1.2 V, depending on the layer, so only the mean of many is a prediction. A state's shares are as the DFT code divides it among the atoms, and another division would give other shares.", "zero_of_the_shifts": "The blank only adds HfO₂ to HfO₂, which should shift nothing, yet its vacuum step lies 0.26 ± 0.05 V from that of the stack with no layer, for an unknown cause. So the zero of these shifts is unsure by about that much, and those from the blank were mostly more negative than the measured ones.", "threshold_shift_of_all_cells_V": {"mean": -0.731, "standard_error": 0.082, "cells": 128, "mean_from_the_stack_with_no_layer": -0.466}, "r2SCAN": {"vacuum_step_hafnia_less_silica_eV": -2.118, "slab_gap_eV": 3.278, "highest_filled_state_shares": {"O": 0.94, "Si": 0.04, "Hf": 0.0, "Ta": 0.0, "Ba": 0.02}, "lowest_empty_state_shares": {"O": 0.38, "Si": 0.0, "Hf": 0.48, "Ta": 0.14, "Ba": 0.0}, "threshold_shift_V": 0.278, "largest_force_left_eV_per_angstrom": 0.082, "dopants": {"Ba": {"effective_coordination_number": 5.5, "oxygen_bond_angstrom": 2.712, "share_of_its_oxygens_on_Si": 0.62, "share_of_its_oxygens_on_Hf": 0.33}, "Ta": {"effective_coordination_number": 4.55, "oxygen_bond_angstrom": 1.915, "share_of_its_oxygens_on_Si": 0.18, "share_of_its_oxygens_on_Hf": 0.59}}, "Si_O_Si_bridges": 43, "oxygens_on_one_Si": 10, "O_O_bonds": 0}, "structure_from_the_learned_potentials": {"cell_angstrom": [10.5, 10.5, 30.0], "elements": "O Si O Si O O Si Si O Si O Si O O O O Si O O O O Si Si O O O Si O O O O O Si O O O O Si O O O O Si O O Si Si Si O O O Si O O Si O O O O O O Si Si O O O O O Si Si Si Si O Hf O O Hf O O O Hf Hf O O O Hf O Hf O Hf O O Hf O O O O Hf O O O O O Hf Hf O O Hf Hf O O Hf Hf O Hf O O Hf O O O O O O O O Hf O Hf O Hf O O O O O O Hf O O O Hf Hf Hf O O O O O Ta Ba Ta Ta O O Ba O O Ta O O Ba O O Ba O", "tags": "0011100001111100010101111001100101010111011010111111001101100000000000111122222221121211112122221211111121212222222221211112222111221212111121111111111111111111111111", "positions_angstrom": [[10.264, 2.8, 5.51], [2.263, 7.018, 7.054], [5.996, 5.854, 12.207], [7.43, 0.268, 12.184], [3.852, 6.683, 10.883], [3.798, 2.827, 8.299], [10.419, 5.594, 7.55], [8.931, 3.667, 6.018], [3.517, 6.931, 6.051], [5.674, 5.567, 17.338], [5.166, 1.625, 10.089], [3.979, 2.7, 9.914], [7.694, 4.126, 11.44], [4.848, 9.627, 10.842], [2.628, 7.058, 8.634], [5.298, 7.05, 7.875], [6.586, 6.3, 8.467], [8.1, 9.57, 12.932], [7.691, 7.498, 8.532], [8.584, 6.558, 10.766], [1.378, 5.684, 6.871], [0.288, 2.957, 13.68], [4.617, 10.046, 12.425], [9.19, 2.476, 10.018], [0.818, 0.287, 11.056], [4.754, 1.205, 6.358], [3.985, 2.627, 6.695], [7.25, 0.088, 10.543], [9.826, 2.425, 14.866], [5.816, 10.239, 8.328], [1.142, 0.468, 6.14], [4.16, 0.823, 17.639], [9.658, 3.0, 8.58], [3.188, 0.372, 12.468], [2.437, 2.69, 6.146], [1.3, 1.829, 13.095], [10.167, 6.987, 8.326], [7.646, 5.712, 11.853], [4.371, 4.073, 10.703], [2.214, 0.026, 19.168], [7.506, 3.908, 5.232], [1.908, 8.534, 10.65], [5.767, 0.119, 9.906], [3.308, 9.922, 7.45], [10.001, 3.556, 12.395], [5.055, 7.336, 6.288], [0.75, 9.498, 10.061], [9.063, 7.456, 9.46], [6.18, 5.683, 9.856], [8.187, 1.721, 12.368], [9.77, 8.776, 10.1], [4.977, 5.562, 10.938], [1.452, 8.335, 6.546], [1.031, 9.946, 8.546], [2.357, 6.986, 10.25], [2.609, 2.18, 10.64], [5.306, 8.948, 6.064], [1.281, 6.05, 10.907], [6.464, 6.161, 16.12], [5.923, 6.235, 5.422], [10.247, 4.506, 8.732], [1.723, 9.815, 7.125], [6.281, 4.722, 5.993], [6.855, 5.044, 7.483], [4.933, 3.802, 6.065], [8.547, 2.899, 7.401], [9.44, 5.187, 6.328], [0.447, 2.175, 7.995], [0.943, 2.064, 6.425], [4.836, 10.209, 7.022], [1.982, 1.18, 11.753], [8.777, 2.939, 11.509], [9.546, 7.646, 18.845], [0.765, 9.048, 19.587], [0.694, 6.359, 24.704], [0.688, 8.8, 24.766], [9.443, 2.413, 24.343], [2.439, 6.408, 22.746], [4.189, 6.358, 24.703], [2.44, 1.16, 22.762], [2.439, 7.654, 24.335], [4.075, 2.764, 17.886], [1.63, 6.023, 18.826], [9.44, 9.133, 22.953], [7.997, 3.324, 16.901], [5.942, 2.412, 24.344], [4.19, 0.361, 20.936], [6.102, 1.304, 20.628], [0.611, 7.65, 20.985], [2.359, 6.494, 20.699], [5.937, 6.412, 22.745], [5.608, 8.133, 19.614], [0.693, 4.995, 23.228], [2.44, 3.878, 22.946], [7.691, 8.801, 24.768], [0.691, 3.557, 24.762], [7.676, 10.428, 21.11], [9.44, 7.656, 24.336], [7.793, 2.492, 20.844], [3.699, 8.726, 17.146], [9.644, 0.175, 16.551], [4.283, 6.275, 17.819], [5.73, 2.784, 19.296], [9.482, 6.34, 20.472], [4.19, 10.247, 23.244], [0.665, 10.486, 21.172], [9.443, 6.408, 22.749], [1.074, 3.99, 19.0], [7.692, 10.248, 23.246], [5.942, 3.883, 22.949], [7.692, 1.115, 24.721], [2.441, 2.41, 24.344], [0.69, 10.247, 23.244], [9.444, 3.878, 22.944], [7.694, 4.995, 23.225], [0.694, 1.113, 24.72], [4.189, 8.799, 24.764], [9.395, 1.194, 20.551], [4.192, 1.113, 24.719], [5.299, 4.027, 16.946], [4.198, 5.61, 21.022], [2.144, 6.344, 15.905], [2.888, 2.932, 19.615], [5.942, 9.137, 22.956], [7.694, 3.558, 24.758], [5.941, 1.164, 22.762], [5.94, 7.655, 24.335], [1.037, 8.548, 17.534], [7.561, 9.042, 19.425], [9.498, 10.053, 19.286], [4.19, 4.994, 23.227], [2.44, 9.133, 22.953], [7.689, 5.11, 21.008], [9.442, 1.159, 22.763], [3.332, 2.536, 15.706], [7.689, 6.36, 24.699], [4.075, 4.908, 14.481], [2.253, 1.325, 20.655], [0.831, 5.095, 21.047], [7.811, 7.579, 20.79], [4.19, 3.556, 24.76], [7.727, 3.679, 19.139], [4.205, 9.702, 18.878], [6.068, 6.417, 20.568], [4.516, 9.039, 13.644], [5.879, 0.58, 12.745], [2.581, 4.17, 17.459], [9.6, 7.926, 15.467], [8.809, 1.913, 18.695], [2.621, 7.162, 17.478], [6.551, 4.057, 14.557], [9.559, 8.788, 17.018], [2.72, 4.306, 15.463], [1.18, 4.185, 14.282], [0.512, 2.424, 20.322], [6.852, 8.125, 14.596], [7.696, 8.819, 17.404], [6.551, 5.465, 18.755], [9.418, 2.095, 16.781], [6.141, 0.015, 19.108], [0.445, 2.853, 17.43], [0.223, 6.684, 13.082], [2.838, 8.125, 19.596], [9.548, 4.698, 19.158], [2.969, 0.018, 15.352], [8.262, 5.976, 13.301]]}, "structure_after_r2SCAN": {"cell_angstrom": [10.5, 10.5, 30.0], "elements": "O Si O Si O O Si Si O Si O Si O O O O Si O O O O Si Si O O O Si O O O O O Si O O O O Si O O O O Si O O Si Si Si O O O Si O O Si O O O O O O Si Si O O O O O Si Si Si Si O Hf O O Hf O O O Hf Hf O O O Hf O Hf O Hf O O Hf O O O O Hf O O O O O Hf Hf O O Hf Hf O O Hf Hf O Hf O O Hf O O O O O O O O Hf O Hf O Hf O O O O O O Hf O O O Hf Hf Hf O O O O O Ta Ba Ta Ta O O Ba O O Ta O O Ba O O Ba O", "tags": "0011100001111100010101111001100101010111011010111111001101100000000000111122222221121211112122221211111121212222222221211112222111221212111121111111111111111111111111", "positions_angstrom": [[10.264, 2.8, 5.51], [2.263, 7.018, 7.054], [6.074, 5.836, 12.192], [7.494, 0.229, 12.146], [3.899, 6.674, 10.883], [3.798, 2.827, 8.299], [10.419, 5.594, 7.55], [8.931, 3.667, 6.018], [3.517, 6.931, 6.051], [5.969, 5.296, 17.115], [5.203, 1.613, 10.094], [4.018, 2.688, 9.907], [7.761, 4.093, 11.395], [4.931, 9.57, 10.804], [2.628, 7.058, 8.634], [5.298, 7.05, 7.875], [6.586, 6.3, 8.467], [8.195, 9.542, 12.876], [7.691, 7.498, 8.532], [8.628, 6.534, 10.732], [1.378, 5.684, 6.871], [0.394, 2.85, 13.561], [4.698, 9.953, 12.388], [9.198, 2.405, 9.986], [0.874, 0.229, 11.035], [4.754, 1.205, 6.358], [3.985, 2.627, 6.695], [7.303, 0.092, 10.509], [9.867, 2.336, 14.686], [5.816, 10.239, 8.328], [1.142, 0.468, 6.14], [4.501, 0.544, 17.406], [9.658, 3.0, 8.58], [3.262, 0.258, 12.418], [2.437, 2.69, 6.146], [1.389, 1.695, 13.058], [10.167, 6.987, 8.326], [7.711, 5.679, 11.807], [4.41, 4.057, 10.699], [2.541, -0.262, 18.877], [7.506, 3.908, 5.232], [1.859, 8.432, 10.662], [5.811, 0.116, 9.894], [3.308, 9.922, 7.45], [10.107, 3.477, 12.292], [5.055, 7.336, 6.288], [0.752, 9.447, 10.045], [9.063, 7.463, 9.441], [6.205, 5.667, 9.852], [8.201, 1.712, 12.359], [9.753, 8.788, 10.075], [5.018, 5.542, 10.95], [1.452, 8.335, 6.546], [1.031, 9.946, 8.546], [2.397, 6.92, 10.234], [2.665, 2.135, 10.638], [5.306, 8.948, 6.064], [1.378, 5.887, 10.824], [6.733, 5.93, 15.908], [5.923, 6.235, 5.422], [10.247, 4.506, 8.732], [1.723, 9.815, 7.125], [6.281, 4.722, 5.993], [6.855, 5.044, 7.483], [4.933, 3.802, 6.065], [8.547, 2.899, 7.401], [9.44, 5.187, 6.328], [0.447, 2.175, 7.995], [0.943, 2.064, 6.425], [4.836, 10.209, 7.022], [2.07, 1.083, 11.707], [8.823, 2.89, 11.466], [9.896, 7.38, 18.601], [1.106, 8.751, 19.329], [1.052, 6.044, 24.429], [1.047, 8.485, 24.491], [9.802, 2.097, 24.068], [2.798, 6.093, 22.47], [4.547, 6.042, 24.427], [2.799, 0.845, 22.486], [2.798, 7.339, 24.059], [4.376, 2.487, 17.622], [1.928, 5.772, 18.579], [9.798, 8.818, 22.677], [8.225, 3.102, 16.778], [6.301, 2.097, 24.068], [4.534, 0.056, 20.654], [6.447, 1.004, 20.348], [0.965, 7.354, 20.735], [2.712, 6.206, 20.429], [6.295, 6.097, 22.47], [5.956, 7.849, 19.374], [1.051, 4.68, 22.952], [2.799, 3.563, 22.671], [8.05, 8.486, 24.492], [1.049, 3.242, 24.487], [8.034, 10.11, 20.841], [9.799, 7.341, 24.061], [8.126, 2.18, 20.627], [4.043, 8.443, 16.896], [10.001, -0.027, 16.301], [4.591, 6.0, 17.636], [6.053, 2.493, 19.053], [9.839, 6.059, 20.203], [4.549, 9.932, 22.968], [1.018, 10.175, 20.901], [9.802, 6.093, 22.474], [1.396, 3.712, 18.75], [8.05, 9.933, 22.971], [6.3, 3.568, 22.673], [8.05, 0.8, 24.445], [2.8, 2.095, 24.069], [1.049, 9.932, 22.969], [9.803, 3.563, 22.669], [8.052, 4.68, 22.95], [1.052, 0.798, 24.445], [4.547, 8.484, 24.489], [9.739, 0.898, 20.294], [4.55, 0.798, 24.444], [5.566, 3.776, 16.689], [4.545, 5.314, 20.761], [2.493, 6.085, 15.658], [3.21, 2.628, 19.353], [6.3, 8.822, 22.681], [8.053, 3.242, 24.483], [6.3, 0.849, 22.486], [6.298, 7.34, 24.059], [1.367, 8.287, 17.255], [7.912, 8.744, 19.178], [9.853, 9.78, 18.998], [4.549, 4.679, 22.952], [2.798, 8.818, 22.678], [8.02, 4.807, 20.75], [9.8, 0.844, 22.488], [3.525, 2.258, 15.55], [8.047, 6.045, 24.423], [4.306, 4.534, 14.188], [2.596, 1.018, 20.371], [1.2, 4.79, 20.779], [8.162, 7.267, 20.526], [4.548, 3.24, 24.485], [8.038, 3.408, 18.935], [4.557, 9.419, 18.613], [6.405, 6.128, 20.306], [4.592, 8.913, 13.576], [5.944, 0.495, 12.726], [2.889, 3.937, 17.252], [9.92, 7.778, 15.188], [9.12, 1.637, 18.485], [2.954, 6.893, 17.233], [6.858, 3.806, 14.362], [9.891, 8.588, 16.76], [2.967, 4.044, 15.235], [1.331, 4.027, 14.179], [0.85, 2.114, 20.05], [6.966, 7.986, 14.472], [8.04, 8.561, 17.152], [6.86, 5.17, 18.515], [9.656, 1.877, 16.585], [6.507, -0.277, 18.831], [0.715, 2.632, 17.154], [0.366, 6.46, 12.996], [3.173, 7.854, 19.344], [9.88, 4.43, 18.921], [2.987, -0.233, 15.262], [8.369, 5.887, 13.243]]}, "run_times": ["melt and quench of 2 cells with the learned potential PET-MAD, 64 runs (166 atoms): 1,967 to 9,373 s each on 4 vCPUs (AMD EPYC, Intel Xeon).", "r²SCAN relaxation, 128 runs (166 atoms): 128 to 1,095 s each on 16 vCPUs (AMD EPYC, Intel Xeon).", "HSE06 single point, 4 runs (166 atoms): 546 to 1,048 s each on 16 vCPUs (AMD EPYC, Intel Xeon)."]}